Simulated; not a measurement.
{"formula": "AgCuI2Br6", "space_group": "P-1", "property": "relaxed structure and formation energy", "method": {"name": "r²SCAN+rVV10", "program": "dft", "known_error": "On layered crystals in our tests, it missed measured formation enthalpies by 0.08 eV per atom and volumes by 1.9% on average. Its competing phases and elements may have used any of our builds. Put on one zero, their energies agreed within 0.13 meV per atom in nine of ten, but about one magnetic run in fifty ended in another state."}, "notes": ["The values with spin–orbit coupling rest on a further run, with no atom moved and the spins started along c. All the others leave it out.", "The hull is built from a list of measured and predicted phases of these elements, in the same method. Most of those were relaxed by a learned potential and then loosely by DFT, which in a few left the potential's cell as it was.", "In our tests the cohesive energies of 22 transition metals missed by 0.4 eV per atom on average, and a compound carries its elements' errors in proportion.", "A label such as Br1 counts that element's sites, in the structure's order.", "The formation energy is relative to fcc Ag, fcc Cu, solid I₂ and solid Br₂.", "Our list of phases has no other structure of this formula, so none was compared.", "Without a U, r²SCAN+rVV10 can turn an insulating oxide or halide with moments into a metal.", "r²SCAN+rVV10 can give a metal moments that are too large, or that the real one lacks, and can choose the wrong order."], "caution": "Some of these results are doubtful; see the notes after them.", "values": {"formation_energy_eV_per_atom": -0.211, "energy_above_hull_meV_per_atom": 37, "cohesive_energy_eV_per_atom": 2.12, "band_gap_eV": 0.0, "states_at_fermi_level_per_eV_per_atom": 0.23, "unenhanced_sommerfeld_coefficient_mJ_per_K2_per_mol_of_atoms": 0.53, "density_g_per_cm3": 5.2, "volume_Å3_per_atom": 28.87, "magnetic_order": "antiferromagnetic", "kind_of_order_is_decided_in_this_method": true, "net_moment_μB_per_formula_unit": 0.0, "formation_energy_with_spin_orbit_eV_per_atom": -0.214, "band_gap_with_spin_orbit_eV": 0.0, "states_at_fermi_level_with_spin_orbit_per_eV_per_atom": 0.32, "dimensions_of_bonding": 2, "is_polar": false, "nearest_neighbours_Å": {"Cu–Br": 2.42, "Ag–Br": 2.59, "I–Br": 2.65}, "neighbours": {"Ag": "4 Br (2 at 2.59 and 2 at 3.24 Å) and 2 I at 2.88 Å [2 more Br at 3.85 Å]", "Cu": "6 Br (2 at 2.42, 2 at 2.44 and 2 at 3.04 Å) [CuBr₆ octahedron, uneven bonds, angles 85 to 95°]", "I": "2 Br at 2.65 and 2.76 Å and 1 Ag at 2.88 Å", "Br1": "1 Cu at 2.42 Å and 1 Ag at 2.59 Å (Cu–Br–Ag 124°)", "Br2": "1 Cu at 2.44 Å and 1 I at 2.76 Å (Cu–Br–I 123°)", "Br3": "1 I at 2.65 Å, 1 Cu at 3.04 Å and 1 Ag at 3.24 Å"}, "lowest_mixture_of_other_formulas": [{"formula": "IBr", "space_group": "Cmcm", "share_of_atoms": 0.333, "formation_energy_eV_per_atom": -0.07, "structure_is_from": "the Materials Project"}, {"formula": "CuBr2", "space_group": "C2/m", "share_of_atoms": 0.3, "formation_energy_eV_per_atom": -0.422, "structure_is_from": "the Materials Project"}, {"formula": "Ag3Br4", "space_group": "C2/m", "share_of_atoms": 0.233, "formation_energy_eV_per_atom": -0.397, "structure_is_by_analogy": true}, {"formula": "IBr3", "space_group": "P-1", "share_of_atoms": 0.133, "formation_energy_eV_per_atom": -0.043, "structure_is_by_analogy": true}], "energy_above_that_mixture_meV_per_atom": 37}, "structure": {"cell": {"a": 6.246, "b": 7.131, "c": 8.019, "alpha": 119.73, "beta": 104.62, "gamma": 95.96}, "sites": [["Ag", "1a", 0, 0, 0], ["Cu", "1f", 0.5, 0, 0.5], ["I", "2i", 0.1439, 0.5927, 0.8449], ["Br", "2i", 0.1507, 0.0763, 0.3658], ["Br", "2i", 0.3122, 0.6249, 0.4016], ["Br", "2i", 0.424, 0.1835, 0.9071]], "relaxed_in": "r²SCAN+rVV10", "before_relaxation": {"source": "a calculated one from the Alexandria database", "space_group": "P-1", "cell": {"a": 6.247, "b": 7.859, "c": 9.049, "alpha": 106.46, "beta": 100.89, "gamma": 112.51}, "sites": [["Ag", "1a", 0, 0, 0], ["Cu", "1f", 0.5, 0, 0.5], ["I", "2i", 0.1609, 0.5705, 0.815], ["Br", "2i", 0.1967, 0.0163, 0.3057], ["Br", "2i", 0.2971, 0.6431, 0.4143], ["Br", "2i", 0.396, 0.2002, 0.9431]]}}, "notes_on_the_results": {"notes": ["DFT reaches this structure both by itself and after a learned potential has taken the relaxation's first steps. No distortion of lower symmetry was looked for, except any that an order of spins or orbitals brings, so the crystal may be unstable against one.", "The states at the Fermi level are averaged over about 0.1 eV. Its bands overlap so little that this average may be what gives it most of them, so they and the Sommerfeld coefficient are only rough.", "The crystal's relaxation moved far from the starting structure.", "Through its 4 Br, Ag shares corners with 4 Cu. Through its 6 Br, Cu shares corners with 4 Ag. That count leaves out I.", "The strongest bonds, judged by their lengths, form layers, and the shortest contact between those is Ag–Br at 3.24 Å.", "Any gap is under 0.05 eV, as the valence and conduction bands touch or nearly do. They are at most 0.03 eV apart.", "With spin–orbit coupling it has no gap, as the valence and conduction bands overlap by at least 0.03 eV."]}, "run_times": {"relaxation_and_ground_state": ["The learned potential PET-MAD, first guess at the structure, which DFT may not use (10 atoms): 17 s on 4 vCPUs (Intel Xeon).", "r²SCAN+rVV10 single point, 24 runs: from 8 s (10 atoms, 120 k-points, spin-polarised, light settings) to 79 s (40 atoms, 30 k-points, spin-polarised, light settings) on 16 vCPUs, summing to 8.7 min.", "r²SCAN+rVV10 relaxation, 6 runs: from 13 s (10 atoms, 60 k-points, 7 steps) to 2.1 min (20 atoms, 168 k-points, spin-polarised, 6 steps) on 16 vCPUs (Intel Xeon), summing to 6.2 min.", "r²SCAN+rVV10 single point with band energies, 3 runs (20 atoms, 168 k-points, spin-polarised): from 38 s (bands at 15 k-points) to 2.1 min (bands at 229 k-points) on 16 vCPUs (Intel Xeon), summing to 4.3 min.", "r²SCAN+rVV10 single point with density of states (20 atoms, 40 k-points, 320-point k-mesh for the density of states, spin-polarised): 70 s on 16 vCPUs (AMD EPYC).", "r²SCAN+rVV10+SOC single point with density of states (20 atoms, 40 k-points, 320-point k-mesh for the density of states): 6.5 min on 16 vCPUs (Intel Xeon).", "r²SCAN+rVV10+SOC single point with band energies (20 atoms, 40 k-points, bands at 11 k-points): 2.0 min on 16 vCPUs (Intel Xeon).", "Together these used 7.7 vCPU-hours."]}}